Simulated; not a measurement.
{"formula": "CuIrS2", "space_group": "R-3m", "property": "Bader charges", "method": {"name": "r²SCAN, with Bader's analysis of the density", "program": "our DFT code", "known_error": "In our tests on over 100 crystals, our DFT code's and VASP's mean charges of an element differed by 0.01 e in the median, and by about 0.3 e at most, in perchlorates, where our DFT code's match a calculation with all the electrons."}, "notes": ["A Bader charge is not an oxidation state: in a salt it's usually smaller, and in an alloy it also counts how the atoms share the space.", "Our own script averages the atoms' charges, and gives any maximum of the density on a bond between two like atoms of a non-metal or metalloid to those atoms.", "The values leave out spin–orbit coupling.", "The remaining notes are on the crystal's structure and ground state.", "r²SCAN puts Cu's and Ag's filled d levels too high, so such a compound's gap is typically 0.6 to 1.1 eV too narrow, and can close."], "structure": {"cell": {"a": 3.587, "c": 19.809}, "sites": [["Cu", "3a", 0, 0, 0], ["Ir", "3b", 0, 0, 0.5], ["S", "6c", 0, 0, 0.1079]], "relaxed_in": "r²SCAN", "starting_structure": "a calculated one from the Alexandria database"}, "values": {"mean_charges_e": {"Cu": 0.4, "Ir": 0.62, "S": -0.51}, "mean_basin_volumes_Å3": {"Cu": 20.3, "Ir": 15.8, "S": 18.7}}, "ground_state": {"method": "r²SCAN", "program": "our DFT code", "energy_above_hull_meV_per_atom": 51, "magnetic_order": "none"}, "run_times": {"this_property": ["Our DFT code, r²SCAN single point with Bader charges (4 atoms, 578 k-points): 8 s on 4 vCPUs (AMD EPYC)."]}}